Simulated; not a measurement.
{"formula": "Ba2MnSnO6", "space_group": "Fm-3m", "property": "magnetic ground state among collinear orders", "method": {"name": "r²SCAN+U (U = 1.7 eV on Mn)", "program": "dft", "known_error": "On oxides and halides with a U in our tests, it told rightly whether a magnet has a net moment or is an antiferromagnet in 158 of 184, missed measured ordered moments by 0.3 μB on average, and gave an order to 10 of 11 that really have none. Its competing phases and elements may have used one too. Put on one zero, their energies agreed within 0.13 meV per atom in nine of ten, but about one magnetic run in fifty ended in another state."}, "notes": ["The moments are spins alone, and a site's is that within a sphere whose radius is about 0.4 of its atom's shortest bond.", "The values with spin–orbit coupling rest on a further run, with no atom moved and the spins started along c. All the others leave it out.", "In our tests on oxides, the gap in r²SCAN with a U missed measured ones by 0.5 eV on average, and was about as often too wide as too narrow."], "caution": "Some of these results are doubtful; see the notes after them.", "structure": {"cell": {"a": 8.035}, "sites": [["Ba", "8c", 0.25, 0.25, 0.25], ["Mn", "4a", 0, 0, 0], ["Sn", "4b", 0.5, 0.5, 0.5], ["O", "24e", 0.2418, 0, 0]], "relaxed_in": "r²SCAN+U (U = 1.7 eV on Mn)", "starting_structure": "a calculated one from the Alexandria database"}, "values": {"magnetic_order": "antiferromagnetic", "kind_of_order_is_decided_in_this_method": true, "net_moment_μB_per_formula_unit": 0.0, "site_moments_μB": {"Mn": [2.66, -2.66]}, "with_spin_orbit": {"sizes_of_spin_moments_μB": {"Mn": 2.66}}, "without_it_on_the_same_k_points": {"sizes_of_spin_moments_μB": {"Mn": 2.66}}, "list_of_orders": [{"order": "the ground state's order (spins opposed in 2/3 of the Mn–Mn pairs at 5.68 Å)", "energy_meV_per_magnetic_atom": -7.3}, {"order": "spins opposed in half of the Mn–Mn pairs at 5.68 Å", "energy_meV_per_magnetic_atom": -6.6}, {"order": "parallel spins", "energy_meV_per_magnetic_atom": 0}, {"order": "no moments", "energy_meV_per_magnetic_atom": 3253}]}, "ground_state": {"method": "r²SCAN+U", "program": "dft", "energy_above_hull_meV_per_atom": 71}, "notes_on_the_results": {"notes": ["By their coarse meshes of k-points, the list's energies can be several meV off.", "Spins are opposed in 2/3 of the Mn–Mn pairs at 5.68 Å and in none at 8.03 Å. The spins form alternating (100) layers, 4.0 Å apart.", "This is the lowest state found from seven collinear starts. The list's distances and energies, per Mn, are from rougher runs with fewer k-points, on the structure relaxed from parallel spins. With the full k-points, and relaxed only where that promised a gain, this state lies 7.2 meV per Mn below parallel spins. Relaxing this order promised next to no gain, so its structure is the one to which the parallel start relaxed. In the list, the state at +3253 is a metal."]}}